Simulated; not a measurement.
{"material": "amorphous Nb₀.₆Si₀.₄O₂.₃ on 4H-SiC", "family": "amorphous insulators on GaN and silicon carbide", "design": {"channel": "4H-SiC", "host": "Nb", "guest": "Si", "share": 0.4, "nitrogen": 0}, "what": "one periodic stack of amorphous Nb₀.₆Si₀.₄O₂.₃ and 4H-SiC(0001), with two interfaces", "formula": "Nb18C120H24O81Si132", "method": "Quenched from the melt with the learned potential PET-MAD, and partly relaxed in r²SCAN with the channel's inner planes held. The barriers use this stack's line-up, HSE06 edges for the channel, and dielectric-dependent PBE0 edges for the vibrating glass. The channel is two mirrored halves, whose backs are capped with hydrogen and face each other across a gap.", "check_against_measurements": {"summary": "Barriers for holes were compared with 18 photoemission values from three groups, mostly of simple oxides on GaN. A change of insulator within one group's values was 0.63 eV off, against 1.03 eV for predicting no change, but among the metal oxides alone it was hardly better than predicting no change. Barriers for electrons failed the same check (1.6 eV off, no better than no change), and oxynitrides, the interface's own dipole and the other properties are unchecked.", "properties": {"barrier for holes": {"bar": "missed, with an error in a change of 0.63 eV, where 0.5 was allowed and predicting no change gives 1.03", "least_change_taken_as_resolved": "0.65 eV"}}, "failed": {"barrier for electrons": "an error in a change of 1.63 eV, against a bar of 0.50 and 1.60 for predicting no change"}}, "known_limit": "Against 12 measured cases on GaN and SiC, ten of this method's conduction edges were within about 0.8 eV, as often high as low. MgO's was about 3 eV too low, and that of an oxide of Al and Ti 1.5 eV too high. So a change in the barrier for electrons between insulators was no better than predicting none.", "caveats": ["By our own rule, a cell is partly crystallised if its cations' strongest Bragg peak is over half a perfect crystal's. Glassy ones have 0.15 to 0.4 of it, and some lie between.", "The hybrid's gaps of these glasses can miss those of real films by about 2 eV either way. Silica's is 9.9 eV against a measured 8.9 (Afanas'ev and Stesmans, 2000), and MgO's barriers on GaN are 2.3 eV for holes and 0.1 for electrons, against a measured 1.2 and 2.8 (Supardan and colleagues, 2019)."], "quench_ps": 13.8, "partly_crystallised": false, "strongest_bragg_peak_of_the_cations": 0.335, "barriers_ev": {"electrons": -0.174, "holes": 3.175}, "r2scan_gap_at_one_k_point_ev": 1.168, "largest_force_left_ev_angstrom": 0.193, "structure_from_learned_potential": {"lattice_angstrom": [[9.228, 5.328, 0.0], [-9.228, 5.328, 0.0], [0.0, 0.0, 49.754]], "sites_fractional": [["Si", 0.0075, 0.5019, 0.5526], ["Si", 0.17, 0.8379, 0.5503], ["Si", 0.9949, 0.9964, 0.5509], ["Si", 0.1652, 0.3311, 0.5493], ["Si", 0.3325, 0.6688, 0.5499], ["Si", 0.3323, 0.1738, 0.553], ["Si", 0.4959, 0.5011, 0.5509], ["Si", 0.6611, 0.8328, 0.5496], ["Si", 0.5022, 0.0018, 0.5515], ["Si", 0.6662, 0.3399, 0.5525], ["Si", 0.8335, 0.6724, 0.5522], ["Si", 0.8308, 0.1659, 0.5511], ["C", 0.1662, 0.6691, 0.5379], ["C", 0.3361, 0.0065, 0.5395], ["C", 0.1634, 0.163, 0.5382], ["C", 0.3314, 0.5011, 0.5374], ["C", 0.497, 0.8347, 0.5372], ["C", 0.4993, 0.3358, 0.5386], ["C", 0.6659, 0.6667, 0.5386], ["C", 0.8309, 0.0001, 0.5378], ["C", 0.6668, 0.1718, 0.5391], ["C", 0.8377, 0.5049, 0.5406], ["C", 0.9998, 0.8329, 0.5383], ["C", 0.9978, 0.3328, 0.5386], ["Si", 0.1662, 0.6668, 0.5002], ["Si", 0.3343, 0.0019, 0.5009], ["Si", 0.1662, 0.1655, 0.5004], ["Si", 0.3333, 0.5003, 0.5], ["Si", 0.4993, 0.8336, 0.4999], ["Si", 0.4996, 0.3333, 0.5007], ["Si", 0.6666, 0.6663, 0.5004], ["Si", 0.8332, 0.0004, 0.5002], ["Si", 0.6665, 0.1678, 0.5008], ["Si", 0.8344, 0.5012, 0.5012], ["Si", 0.9996, 0.8328, 0.5003], ["Si", 0.9992, 0.3332, 0.5005], ["C", 0.1667, 0.5, 0.4876], ["C", 0.3333, 0.8333, 0.4876], ["C", 0.1667, 1.0, 0.4876], ["C", 0.3333, 0.3333, 0.4876], ["C", 0.5, 0.6667, 0.4876], ["C", 0.5, 0.1667, 0.4876], ["C", 0.6667, 0.5, 0.4876], ["C", 0.8333, 0.8333, 0.4876], ["C", 0.6667, 1.0, 0.4876], ["C", 0.8333, 0.3333, 0.4876], ["C", 0.0, 0.6667, 0.4876], ["C", 0.0, 0.1667, 0.4876], ["Si", 0.1667, 0.5, 0.4496], ["Si", 0.3333, 0.8333, 0.4496], ["Si", 0.1667, 1.0, 0.4496], ["Si", 0.3333, 0.3333, 0.4496], ["Si", 0.5, 0.6667, 0.4496], ["Si", 0.5, 0.1667, 0.4496], ["Si", 0.6667, 0.5, 0.4496], ["Si", 0.8333, 0.8333, 0.4496], ["Si", 0.6667, 1.0, 0.4496], ["Si", 0.8333, 0.3333, 0.4496], ["Si", 0.0, 0.6667, 0.4496], ["Si", 0.0, 0.1667, 0.4496], ["C", 0.1667, 0.6667, 0.4369], ["C", 0.3333, 0.0, 0.4369], ["C", 0.1667, 0.1667, 0.4369], ["C", 0.3333, 0.5, 0.4369], ["C", 0.5, 0.8333, 0.4369], ["C", 0.5, 0.3333, 0.4369], ["C", 0.6667, 0.6667, 0.4369], ["C", 0.8333, 0.0, 0.4369], ["C", 0.6667, 0.1667, 0.4369], ["C", 0.8333, 0.5, 0.4369], ["C", 0.0, 0.8333, 0.4369], ["C", 0.0, 0.3333, 0.4369], ["Si", 0.1667, 0.6667, 0.399], ["Si", 0.3333, 0.0, 0.399], ["Si", 0.1667, 0.1667, 0.399], ["Si", 0.3333, 0.5, 0.399], ["Si", 0.5, 0.8333, 0.399], ["Si", 0.5, 0.3333, 0.399], ["Si", 0.6667, 0.6667, 0.399], ["Si", 0.8333, 0.0, 0.399], ["Si", 0.6667, 0.1667, 0.399], ["Si", 0.8333, 0.5, 0.399], ["Si", 0.0, 0.8333, 0.399], ["Si", 0.0, 0.3333, 0.399], ["C", 1.0, 0.5, 0.3864], ["C", 0.1667, 0.8333, 0.3864], ["C", 0.0, 0.0, 0.3864], ["C", 0.1667, 0.3333, 0.3864], ["C", 0.3333, 0.6667, 0.3864], ["C", 0.3333, 0.1667, 0.3864], ["C", 0.5, 0.5, 0.3864], ["C", 0.6667, 0.8333, 0.3864], ["C", 0.5, 1.0, 0.3864], ["C", 0.6667, 0.3333, 0.3864], ["C", 0.8333, 0.6667, 0.3864], ["C", 0.8333, 0.1667, 0.3864], ["Si", 1.0, 0.5, 0.3484], ["Si", 0.1667, 0.8333, 0.3484], ["Si", 0.0, 0.0, 0.3484], ["Si", 0.1667, 0.3333, 0.3484], ["Si", 0.3333, 0.6667, 0.3484], ["Si", 0.3333, 0.1667, 0.3484], ["Si", 0.5, 0.5, 0.3484], ["Si", 0.6667, 0.8333, 0.3484], ["Si", 0.5, 1.0, 0.3484], ["Si", 0.6667, 0.3333, 0.3484], ["Si", 0.8333, 0.6667, 0.3484], ["Si", 0.8333, 0.1667, 0.3484], ["C", 0.1667, 0.6667, 0.3357], ["C", 0.3333, 0.0, 0.3357], ["C", 0.1667, 0.1667, 0.3357], ["C", 0.3333, 0.5, 0.3357], ["C", 0.5, 0.8333, 0.3357], ["C", 0.5, 0.3333, 0.3357], ["C", 0.6667, 0.6667, 0.3357], ["C", 0.8333, 0.0, 0.3357], ["C", 0.6667, 0.1667, 0.3357], ["C", 0.8333, 0.5, 0.3357], ["C", 0.0, 0.8333, 0.3357], ["C", 0.0, 0.3333, 0.3357], ["H", 0.1667, 0.6667, 0.3142], ["H", 0.3333, 0.0, 0.3142], ["H", 0.1667, 0.1667, 0.3142], ["H", 0.3333, 0.5, 0.3142], ["H", 0.5, 0.8333, 0.3142], ["H", 0.5, 0.3333, 0.3142], ["H", 0.6667, 0.6667, 0.3142], ["H", 0.8333, 0.0, 0.3142], ["H", 0.6667, 0.1667, 0.3142], ["H", 0.8333, 0.5, 0.3142], ["H", 0.0, 0.8333, 0.3142], ["H", 0.0, 0.3333, 0.3142], ["Si", 0.0035, 0.4992, 0.0002], ["Si", 0.1657, 0.8374, 0.9996], ["Si", 0.0018, 0.0008, 0.0002], ["Si", 0.1703, 0.3354, 0.9999], ["Si", 0.3319, 0.6669, 0.0004], ["Si", 0.3344, 0.1692, 0.0], ["Si", 0.4974, 0.4978, 0.9991], ["Si", 0.6673, 0.8436, 0.9978], ["Si", 0.5012, 0.004, 0.0006], ["Si", 0.6692, 0.3393, 0.0006], ["Si", 0.8382, 0.6674, 0.0009], ["Si", 0.8386, 0.1729, 0.0028], ["C", 0.1663, 0.6695, 0.0122], ["C", 0.3342, 0.0024, 0.0124], ["C", 0.1679, 0.1683, 0.0128], ["C", 0.3353, 0.5022, 0.0129], ["C", 0.4998, 0.8353, 0.0122], ["C", 0.5017, 0.3351, 0.0128], ["C", 0.6672, 0.6709, 0.0099], ["C", 0.8344, 0.0019, 0.0124], ["C", 0.6681, 0.1712, 0.013], ["C", 0.8368, 0.5004, 0.0133], ["C", 0.0001, 0.8346, 0.0134], ["C", 0.0061, 0.3371, 0.0139], ["Si", 0.1663, 0.6672, 0.0504], ["Si", 0.3333, 0.0004, 0.0505], ["Si", 0.1668, 0.1671, 0.0505], ["Si", 0.3337, 0.5002, 0.0506], ["Si", 0.5001, 0.8333, 0.0504], ["Si", 0.5001, 0.3336, 0.0506], ["Si", 0.6664, 0.6679, 0.0496], ["Si", 0.8333, 0.9995, 0.0505], ["Si", 0.6665, 0.1677, 0.0509], ["Si", 0.8342, 0.4999, 0.0509], ["Si", 0.0001, 0.8335, 0.0508], ["Si", 0.0016, 0.3343, 0.0512], ["C", 0.1667, 0.5, 0.0631], ["C", 0.3333, 0.8333, 0.0631], ["C", 0.1667, 1.0, 0.0631], ["C", 0.3333, 0.3333, 0.0631], ["C", 0.5, 0.6667, 0.0631], ["C", 0.5, 0.1667, 0.0631], ["C", 0.6667, 0.5, 0.0631], ["C", 0.8333, 0.8333, 0.0631], ["C", 0.6667, 1.0, 0.0631], ["C", 0.8333, 0.3333, 0.0631], ["C", 0.0, 0.6667, 0.0631], ["C", 0.0, 0.1667, 0.0631], ["Si", 0.1667, 0.5, 0.1012], ["Si", 0.3333, 0.8333, 0.1012], ["Si", 0.1667, 1.0, 0.1012], ["Si", 0.3333, 0.3333, 0.1012], ["Si", 0.5, 0.6667, 0.1012], ["Si", 0.5, 0.1667, 0.1012], ["Si", 0.6667, 0.5, 0.1012], ["Si", 0.8333, 0.8333, 0.1012], ["Si", 0.6667, 1.0, 0.1012], ["Si", 0.8333, 0.3333, 0.1012], ["Si", 0.0, 0.6667, 0.1012], ["Si", 0.0, 0.1667, 0.1012], ["C", 0.1667, 0.6667, 0.1139], ["C", 0.3333, 0.0, 0.1139], ["C", 0.1667, 0.1667, 0.1139], ["C", 0.3333, 0.5, 0.1139], ["C", 0.5, 0.8333, 0.1139], ["C", 0.5, 0.3333, 0.1139], ["C", 0.6667, 0.6667, 0.1139], ["C", 0.8333, 0.0, 0.1139], ["C", 0.6667, 0.1667, 0.1139], ["C", 0.8333, 0.5, 0.1139], ["C", 0.0, 0.8333, 0.1139], ["C", 0.0, 0.3333, 0.1139], ["Si", 0.1667, 0.6667, 0.1518], ["Si", 0.3333, 0.0, 0.1518], ["Si", 0.1667, 0.1667, 0.1518], ["Si", 0.3333, 0.5, 0.1518], ["Si", 0.5, 0.8333, 0.1518], ["Si", 0.5, 0.3333, 0.1518], ["Si", 0.6667, 0.6667, 0.1518], ["Si", 0.8333, 0.0, 0.1518], ["Si", 0.6667, 0.1667, 0.1518], ["Si", 0.8333, 0.5, 0.1518], ["Si", 0.0, 0.8333, 0.1518], ["Si", 0.0, 0.3333, 0.1518], ["C", 1.0, 0.5, 0.1644], ["C", 0.1667, 0.8333, 0.1644], ["C", 0.0, 0.0, 0.1644], ["C", 0.1667, 0.3333, 0.1644], ["C", 0.3333, 0.6667, 0.1644], ["C", 0.3333, 0.1667, 0.1644], ["C", 0.5, 0.5, 0.1644], ["C", 0.6667, 0.8333, 0.1644], ["C", 0.5, 1.0, 0.1644], ["C", 0.6667, 0.3333, 0.1644], ["C", 0.8333, 0.6667, 0.1644], ["C", 0.8333, 0.1667, 0.1644], ["Si", 1.0, 0.5, 0.2024], ["Si", 0.1667, 0.8333, 0.2024], ["Si", 0.0, 0.0, 0.2024], ["Si", 0.1667, 0.3333, 0.2024], ["Si", 0.3333, 0.6667, 0.2024], ["Si", 0.3333, 0.1667, 0.2024], ["Si", 0.5, 0.5, 0.2024], ["Si", 0.6667, 0.8333, 0.2024], ["Si", 0.5, 1.0, 0.2024], ["Si", 0.6667, 0.3333, 0.2024], ["Si", 0.8333, 0.6667, 0.2024], ["Si", 0.8333, 0.1667, 0.2024], ["C", 0.1667, 0.6667, 0.2151], ["C", 0.3333, 0.0, 0.2151], ["C", 0.1667, 0.1667, 0.2151], ["C", 0.3333, 0.5, 0.2151], ["C", 0.5, 0.8333, 0.2151], ["C", 0.5, 0.3333, 0.2151], ["C", 0.6667, 0.6667, 0.2151], ["C", 0.8333, 0.0, 0.2151], ["C", 0.6667, 0.1667, 0.2151], ["C", 0.8333, 0.5, 0.2151], ["C", 0.0, 0.8333, 0.2151], ["C", 0.0, 0.3333, 0.2151], ["H", 0.1667, 0.6667, 0.2366], ["H", 0.3333, 0.0, 0.2366], ["H", 0.1667, 0.1667, 0.2366], ["H", 0.3333, 0.5, 0.2366], ["H", 0.5, 0.8333, 0.2366], ["H", 0.5, 0.3333, 0.2366], ["H", 0.6667, 0.6667, 0.2366], ["H", 0.8333, 0.0, 0.2366], ["H", 0.6667, 0.1667, 0.2366], ["H", 0.8333, 0.5, 0.2366], ["H", 0.0, 0.8333, 0.2366], ["H", 0.0, 0.3333, 0.2366], ["O", 0.4958, 0.4148, 0.6301], ["Nb", 0.337, 0.3219, 0.9405], ["O", 0.4614, 0.345, 0.9114], ["O", 0.7901, 0.7049, 0.634], ["O", 0.0177, 0.3462, 0.9232], ["Si", 0.3007, 0.9125, 0.8078], ["O", 0.924, 0.9058, 0.7525], ["O", 0.3291, 0.1738, 0.9672], ["Si", 0.5099, 0.4017, 0.8803], ["O", 0.2777, 0.935, 0.7761], ["O", 0.3951, 0.9882, 0.8735], ["O", 0.122, 0.1937, 0.6895], ["Si", 0.1792, 0.8412, 0.6149], ["O", 0.1752, 0.33, 0.5815], ["Nb", 0.1232, 0.9732, 0.763], ["O", 0.1846, 0.0354, 0.856], ["O", 0.6684, 0.8393, 0.7264], ["Nb", 0.346, 0.8408, 0.9003], ["Nb", 0.8517, 0.2987, 0.94], ["O", 0.6037, 0.9077, 0.6794], ["O", 0.2451, 0.4836, 0.6215], ["O", 0.33, 0.8578, 0.6826], ["O", 0.8464, 0.7461, 0.8116], ["Nb", 0.683, 0.4895, 0.6153], ["O", 0.609, 0.0017, 0.7585], ["O", 0.7645, 0.4356, 0.6383], ["Si", 0.5154, 0.6808, 0.8669], ["O", 0.6943, 0.5928, 0.9282], ["O", 0.1677, 0.689, 0.6235], ["O", 0.2919, 0.9652, 0.6359], ["O", 0.009, 0.4808, 0.967], ["Si", 0.8827, 0.8444, 0.6069], ["O", 0.9437, 0.9416, 0.664], ["Nb", 0.1884, 0.5252, 0.9402], ["O", 0.4892, 0.8643, 0.9243], ["O", 0.3356, 0.7002, 0.746], ["Si", 0.3581, 0.0902, 0.8544], ["O", 0.2026, 0.1567, 0.7459], ["O", 0.2188, 0.438, 0.7271], ["O", 0.1797, 0.1477, 0.9259], ["Si", 0.6031, 0.9683, 0.947], ["O", 0.182, 0.8484, 0.583], ["Nb", 0.3198, 0.3558, 0.6083], ["O", 0.7071, 0.1101, 0.9282], ["Si", 0.6013, 0.7786, 0.6968], ["O", 0.4529, 0.2594, 0.8619], ["O", 0.599, 0.7656, 0.781], ["O", 0.4813, 0.816, 0.6289], ["Nb", 0.4799, 0.9313, 0.6541], ["O", 0.5144, 0.0134, 0.9678], ["O", 0.8109, 0.9384, 0.6202], ["O", 0.192, 0.6557, 0.9148], ["O", 0.0078, 0.9913, 0.9678], ["O", 0.8187, 0.0113, 0.7901], ["O", 0.3144, 0.6535, 0.9676], ["Nb", 0.6747, 0.9916, 0.606], ["O", 0.6491, 0.8317, 0.5818], ["O", 0.5223, 0.9967, 0.5838], ["Si", 0.8423, 0.7645, 0.6652], ["O", 0.8275, 0.6891, 0.5868], ["O", 0.9604, 0.7234, 0.6787], ["O", 0.6843, 0.3631, 0.9668], ["O", 0.0438, 0.8736, 0.623], ["O", 0.3297, 0.2015, 0.5854], ["Nb", 0.4715, 0.8263, 0.7712], ["Nb", 0.7911, 0.6931, 0.8954], ["O", 0.1546, 0.6208, 0.7059], ["O", 0.9765, 0.9685, 0.5831], ["O", 0.09, 0.9948, 0.798], ["O", 0.6857, 0.5053, 0.8787], ["O", 0.8333, 0.4588, 0.9266], ["O", 0.3219, 0.6676, 0.5825], ["O", 0.1837, 0.3464, 0.967], ["Nb", 0.7916, 0.9784, 0.7528], ["O", 0.5845, 0.7398, 0.8374], ["Nb", 0.7486, 0.8431, 0.8142], ["O", 0.671, 0.367, 0.585], ["Nb", 0.1162, 0.2369, 0.7228], ["O", 0.6634, 0.8792, 0.965], ["O", 0.954, 0.8315, 0.9185], ["Nb", 0.0231, 0.8835, 0.8372], ["O", 0.8494, 0.6484, 0.9686], ["O", 0.4043, 0.7326, 0.8756], ["O", 0.04, 0.5041, 0.5853], ["O", 0.3966, 0.8319, 0.8054], ["Nb", 0.1423, 0.0326, 0.6537], ["Nb", 0.143, 0.7937, 0.6976], ["O", 0.1576, 0.8498, 0.9673], ["O", 0.3933, 0.065, 0.8237], ["Si", 0.1906, 0.5762, 0.6037], ["O", 0.9191, 0.1544, 0.7352], ["O", 0.2086, 0.003, 0.6853], ["O", 0.1496, 0.8133, 0.8238], ["O", 0.8156, 0.1457, 0.5841], ["O", 0.2563, 0.9301, 0.9189], ["O", 0.4474, 0.5064, 0.8704], ["O", 0.126, 0.8464, 0.7317], ["O", 0.3114, 0.4747, 0.9241], ["O", 0.4317, 0.6508, 0.7005], ["O", 0.2159, 0.2073, 0.6365], ["Si", 0.7569, 0.5166, 0.9478], ["Si", 0.2879, 0.6072, 0.7181], ["O", 0.699, 0.7171, 0.6832], ["O", 0.6641, 0.7575, 0.8868], ["O", 0.8469, 0.1894, 0.9705], ["O", 0.6342, 0.089, 0.6364], ["O", 0.8892, 0.9611, 0.8398], ["Nb", 0.1142, 0.9559, 0.9393], ["O", 0.4804, 0.4672, 0.9668], ["O", 0.4848, 0.4968, 0.5838], ["O", 0.9356, 0.7575, 0.8667]]}, "structure_after_r2scan": {"lattice_angstrom": [[9.228, 5.328, 0.0], [-9.228, 5.328, 0.0], [0.0, 0.0, 49.754]], "sites_fractional": [["Si", 0.0073, 0.4999, 0.5519], ["Si", 0.1686, 0.8346, 0.5503], ["Si", 0.9976, 0.9947, 0.55], ["Si", 0.1659, 0.3301, 0.5486], ["Si", 0.3315, 0.6662, 0.5501], ["Si", 0.3324, 0.1718, 0.5524], ["Si", 0.496, 0.4993, 0.551], ["Si", 0.6679, 0.8324, 0.5506], ["Si", 0.5061, 0.0006, 0.5516], ["Si", 0.6661, 0.3381, 0.5517], ["Si", 0.8353, 0.6698, 0.5514], ["Si", 0.8344, 0.1661, 0.5507], ["C", 0.1669, 0.6679, 0.5377], ["C", 0.3376, 0.0038, 0.5402], ["C", 0.1644, 0.162, 0.5377], ["C", 0.3324, 0.5005, 0.5374], ["C", 0.5008, 0.8323, 0.5385], ["C", 0.4994, 0.3344, 0.5383], ["C", 0.667, 0.6655, 0.5388], ["C", 0.8329, 0.9996, 0.5378], ["C", 0.6684, 0.1706, 0.5391], ["C", 0.838, 0.5026, 0.5402], ["C", 0.0009, 0.831, 0.5376], ["C", 0.999, 0.332, 0.5381], ["Si", 0.1661, 0.6665, 0.5002], ["Si", 0.3346, 0.0014, 0.501], ["Si", 0.1663, 0.1653, 0.5002], ["Si", 0.3335, 0.5003, 0.5], ["Si", 0.5001, 0.833, 0.5004], ["Si", 0.4994, 0.3331, 0.5006], ["Si", 0.6666, 0.6662, 0.5005], ["Si", 0.8333, 0.0001, 0.5001], ["Si", 0.6667, 0.1675, 0.5007], ["Si", 0.8346, 0.5009, 0.501], ["Si", 0.9998, 0.8323, 0.5], ["Si", 0.9992, 0.3329, 0.5002], ["C", 0.1667, 0.5, 0.4876], ["C", 0.3333, 0.8333, 0.4876], ["C", 0.1667, 1.0, 0.4876], ["C", 0.3333, 0.3333, 0.4876], ["C", 0.5, 0.6667, 0.4876], ["C", 0.5, 0.1667, 0.4876], ["C", 0.6667, 0.5, 0.4876], ["C", 0.8333, 0.8333, 0.4876], ["C", 0.6667, 1.0, 0.4876], ["C", 0.8333, 0.3333, 0.4876], ["C", 0.0, 0.6667, 0.4876], ["C", 0.0, 0.1667, 0.4876], ["Si", 0.1667, 0.5, 0.4496], ["Si", 0.3333, 0.8333, 0.4496], ["Si", 0.1667, 1.0, 0.4496], ["Si", 0.3333, 0.3333, 0.4496], ["Si", 0.5, 0.6667, 0.4496], ["Si", 0.5, 0.1667, 0.4496], ["Si", 0.6667, 0.5, 0.4496], ["Si", 0.8333, 0.8333, 0.4496], ["Si", 0.6667, 1.0, 0.4496], ["Si", 0.8333, 0.3333, 0.4496], ["Si", 0.0, 0.6667, 0.4496], ["Si", 0.0, 0.1667, 0.4496], ["C", 0.1667, 0.6667, 0.4369], ["C", 0.3333, 0.0, 0.4369], ["C", 0.1667, 0.1667, 0.4369], ["C", 0.3333, 0.5, 0.4369], ["C", 0.5, 0.8333, 0.4369], ["C", 0.5, 0.3333, 0.4369], ["C", 0.6667, 0.6667, 0.4369], ["C", 0.8333, 0.0, 0.4369], ["C", 0.6667, 0.1667, 0.4369], ["C", 0.8333, 0.5, 0.4369], ["C", 0.0, 0.8333, 0.4369], ["C", 0.0, 0.3333, 0.4369], ["Si", 0.1667, 0.6667, 0.399], ["Si", 0.3333, 0.0, 0.399], ["Si", 0.1667, 0.1667, 0.399], ["Si", 0.3333, 0.5, 0.399], ["Si", 0.5, 0.8333, 0.399], ["Si", 0.5, 0.3333, 0.399], ["Si", 0.6667, 0.6667, 0.399], ["Si", 0.8333, 0.0, 0.399], ["Si", 0.6667, 0.1667, 0.399], ["Si", 0.8333, 0.5, 0.399], ["Si", 0.0, 0.8333, 0.399], ["Si", 0.0, 0.3333, 0.399], ["C", 1.0, 0.5, 0.3864], ["C", 0.1667, 0.8333, 0.3864], ["C", 0.0, 0.0, 0.3864], ["C", 0.1667, 0.3333, 0.3864], ["C", 0.3333, 0.6667, 0.3864], ["C", 0.3333, 0.1667, 0.3864], ["C", 0.5, 0.5, 0.3864], ["C", 0.6667, 0.8333, 0.3864], ["C", 0.5, 1.0, 0.3864], ["C", 0.6667, 0.3333, 0.3864], ["C", 0.8333, 0.6667, 0.3864], ["C", 0.8333, 0.1667, 0.3864], ["Si", 1.0, 0.5, 0.3484], ["Si", 0.1667, 0.8333, 0.3484], ["Si", 0.0, 0.0, 0.3484], ["Si", 0.1667, 0.3333, 0.3484], ["Si", 0.3333, 0.6667, 0.3484], ["Si", 0.3333, 0.1667, 0.3484], ["Si", 0.5, 0.5, 0.3484], ["Si", 0.6667, 0.8333, 0.3484], ["Si", 0.5, 1.0, 0.3484], ["Si", 0.6667, 0.3333, 0.3484], ["Si", 0.8333, 0.6667, 0.3484], ["Si", 0.8333, 0.1667, 0.3484], ["C", 0.1667, 0.6667, 0.3357], ["C", 0.3333, 0.0, 0.3357], ["C", 0.1667, 0.1667, 0.3357], ["C", 0.3333, 0.5, 0.3357], ["C", 0.5, 0.8333, 0.3357], ["C", 0.5, 0.3333, 0.3357], ["C", 0.6667, 0.6667, 0.3357], ["C", 0.8333, 0.0, 0.3357], ["C", 0.6667, 0.1667, 0.3357], ["C", 0.8333, 0.5, 0.3357], ["C", 0.0, 0.8333, 0.3357], ["C", 0.0, 0.3333, 0.3357], ["H", 0.1667, 0.6667, 0.3142], ["H", 0.3333, 0.0, 0.3142], ["H", 0.1667, 0.1667, 0.3142], ["H", 0.3333, 0.5, 0.3142], ["H", 0.5, 0.8333, 0.3142], ["H", 0.5, 0.3333, 0.3142], ["H", 0.6667, 0.6667, 0.3142], ["H", 0.8333, 0.0, 0.3142], ["H", 0.6667, 0.1667, 0.3142], ["H", 0.8333, 0.5, 0.3142], ["H", 0.0, 0.8333, 0.3142], ["H", 0.0, 0.3333, 0.3142], ["Si", 0.0016, 0.4966, 0.0001], ["Si", 0.1632, 0.8346, 0.9993], ["Si", 0.9986, 0.9971, 0.9999], ["Si", 0.1676, 0.332, 0.0], ["Si", 0.3303, 0.6643, 0.0002], ["Si", 0.3328, 0.1664, 0.0002], ["Si", 0.4953, 0.4947, 0.9988], ["Si", 0.6646, 0.8411, 0.9975], ["Si", 0.4986, 0.0012, 0.0005], ["Si", 0.6673, 0.3362, 0.0007], ["Si", 0.8353, 0.6649, 0.0004], ["Si", 0.8363, 0.1701, 0.0026], ["C", 0.165, 0.6675, 0.0119], ["C", 0.3321, 0.9996, 0.0122], ["C", 0.1654, 0.1651, 0.0125], ["C", 0.3334, 0.4997, 0.0126], ["C", 0.4977, 0.8329, 0.012], ["C", 0.5003, 0.333, 0.0128], ["C", 0.6651, 0.6687, 0.0094], ["C", 0.8324, 0.9994, 0.0122], ["C", 0.666, 0.1683, 0.0128], ["C", 0.8352, 0.4988, 0.013], ["C", 0.9978, 0.8316, 0.0131], ["C", 0.0038, 0.3345, 0.0137], ["Si", 0.166, 0.6668, 0.0503], ["Si", 0.3329, 0.9997, 0.0504], ["Si", 0.1662, 0.1664, 0.0505], ["Si", 0.3334, 0.4997, 0.0505], ["Si", 0.4996, 0.8328, 0.0503], ["Si", 0.4999, 0.3331, 0.0506], ["Si", 0.6659, 0.6675, 0.0495], ["Si", 0.833, 0.9991, 0.0504], ["Si", 0.6661, 0.1673, 0.0508], ["Si", 0.8341, 0.4996, 0.0508], ["Si", 0.9997, 0.8329, 0.0507], ["Si", 0.0013, 0.3339, 0.0511], ["C", 0.1667, 0.5, 0.0631], ["C", 0.3333, 0.8333, 0.0631], ["C", 0.1667, 1.0, 0.0631], ["C", 0.3333, 0.3333, 0.0631], ["C", 0.5, 0.6667, 0.0631], ["C", 0.5, 0.1667, 0.0631], ["C", 0.6667, 0.5, 0.0631], ["C", 0.8333, 0.8333, 0.0631], ["C", 0.6667, 1.0, 0.0631], ["C", 0.8333, 0.3333, 0.0631], ["C", 0.0, 0.6667, 0.0631], ["C", 0.0, 0.1667, 0.0631], ["Si", 0.1667, 0.5, 0.1012], ["Si", 0.3333, 0.8333, 0.1012], ["Si", 0.1667, 1.0, 0.1012], ["Si", 0.3333, 0.3333, 0.1012], ["Si", 0.5, 0.6667, 0.1012], ["Si", 0.5, 0.1667, 0.1012], ["Si", 0.6667, 0.5, 0.1012], ["Si", 0.8333, 0.8333, 0.1012], ["Si", 0.6667, 1.0, 0.1012], ["Si", 0.8333, 0.3333, 0.1012], ["Si", 0.0, 0.6667, 0.1012], ["Si", 0.0, 0.1667, 0.1012], ["C", 0.1667, 0.6667, 0.1139], ["C", 0.3333, 0.0, 0.1139], ["C", 0.1667, 0.1667, 0.1139], ["C", 0.3333, 0.5, 0.1139], ["C", 0.5, 0.8333, 0.1139], ["C", 0.5, 0.3333, 0.1139], ["C", 0.6667, 0.6667, 0.1139], ["C", 0.8333, 0.0, 0.1139], ["C", 0.6667, 0.1667, 0.1139], ["C", 0.8333, 0.5, 0.1139], ["C", 0.0, 0.8333, 0.1139], ["C", 0.0, 0.3333, 0.1139], ["Si", 0.1667, 0.6667, 0.1518], ["Si", 0.3333, 0.0, 0.1518], ["Si", 0.1667, 0.1667, 0.1518], ["Si", 0.3333, 0.5, 0.1518], ["Si", 0.5, 0.8333, 0.1518], ["Si", 0.5, 0.3333, 0.1518], ["Si", 0.6667, 0.6667, 0.1518], ["Si", 0.8333, 0.0, 0.1518], ["Si", 0.6667, 0.1667, 0.1518], ["Si", 0.8333, 0.5, 0.1518], ["Si", 0.0, 0.8333, 0.1518], ["Si", 0.0, 0.3333, 0.1518], ["C", 1.0, 0.5, 0.1644], ["C", 0.1667, 0.8333, 0.1644], ["C", 0.0, 0.0, 0.1644], ["C", 0.1667, 0.3333, 0.1644], ["C", 0.3333, 0.6667, 0.1644], ["C", 0.3333, 0.1667, 0.1644], ["C", 0.5, 0.5, 0.1644], ["C", 0.6667, 0.8333, 0.1644], ["C", 0.5, 1.0, 0.1644], ["C", 0.6667, 0.3333, 0.1644], ["C", 0.8333, 0.6667, 0.1644], ["C", 0.8333, 0.1667, 0.1644], ["Si", 1.0, 0.5, 0.2024], ["Si", 0.1667, 0.8333, 0.2024], ["Si", 0.0, 0.0, 0.2024], ["Si", 0.1667, 0.3333, 0.2024], ["Si", 0.3333, 0.6667, 0.2024], ["Si", 0.3333, 0.1667, 0.2024], ["Si", 0.5, 0.5, 0.2024], ["Si", 0.6667, 0.8333, 0.2024], ["Si", 0.5, 1.0, 0.2024], ["Si", 0.6667, 0.3333, 0.2024], ["Si", 0.8333, 0.6667, 0.2024], ["Si", 0.8333, 0.1667, 0.2024], ["C", 0.1667, 0.6667, 0.2151], ["C", 0.3333, 0.0, 0.2151], ["C", 0.1667, 0.1667, 0.2151], ["C", 0.3333, 0.5, 0.2151], ["C", 0.5, 0.8333, 0.2151], ["C", 0.5, 0.3333, 0.2151], ["C", 0.6667, 0.6667, 0.2151], ["C", 0.8333, 0.0, 0.2151], ["C", 0.6667, 0.1667, 0.2151], ["C", 0.8333, 0.5, 0.2151], ["C", 0.0, 0.8333, 0.2151], ["C", 0.0, 0.3333, 0.2151], ["H", 0.1667, 0.6667, 0.2366], ["H", 0.3333, 0.0, 0.2366], ["H", 0.1667, 0.1667, 0.2366], ["H", 0.3333, 0.5, 0.2366], ["H", 0.5, 0.8333, 0.2366], ["H", 0.5, 0.3333, 0.2366], ["H", 0.6667, 0.6667, 0.2366], ["H", 0.8333, 0.0, 0.2366], ["H", 0.6667, 0.1667, 0.2366], ["H", 0.8333, 0.5, 0.2366], ["H", 0.0, 0.8333, 0.2366], ["H", 0.0, 0.3333, 0.2366], ["O", 0.481, 0.3982, 0.6295], ["Nb", 0.3304, 0.3113, 0.9411], ["O", 0.4454, 0.3218, 0.9108], ["O", 0.7651, 0.7, 0.6313], ["O", 0.0112, 0.3377, 0.9233], ["Si", 0.272, 0.8887, 0.8039], ["O", 0.8907, 0.8589, 0.7462], ["O", 0.3298, 0.1709, 0.9674], ["Si", 0.4874, 0.374, 0.8794], ["O", 0.249, 0.9132, 0.7723], ["O", 0.3618, 0.9575, 0.8706], ["O", 0.0616, 0.1707, 0.6835], ["Si", 0.175, 0.8355, 0.615], ["O", 0.1716, 0.3271, 0.5808], ["Nb", 0.0935, 0.9439, 0.7576], ["O", 0.155, 0.0096, 0.8514], ["O", 0.6164, 0.7657, 0.7239], ["Nb", 0.3317, 0.8256, 0.8998], ["Nb", 0.846, 0.2935, 0.9401], ["O", 0.5438, 0.8495, 0.6793], ["O", 0.2388, 0.4768, 0.6212], ["O", 0.2884, 0.8356, 0.6771], ["O", 0.8088, 0.6978, 0.8096], ["Nb", 0.6684, 0.485, 0.6131], ["O", 0.565, 0.938, 0.7541], ["O", 0.7575, 0.4406, 0.6362], ["Si", 0.4931, 0.6529, 0.8667], ["O", 0.6803, 0.5754, 0.9274], ["O", 0.1538, 0.6771, 0.6235], ["O", 0.3251, 0.9501, 0.6291], ["O", 0.0067, 0.4773, 0.9667], ["Si", 0.8848, 0.84, 0.6055], ["O", 0.8593, 0.8946, 0.6715], ["Nb", 0.1841, 0.5153, 0.9409], ["O", 0.482, 0.8611, 0.9233], ["O", 0.2848, 0.6494, 0.7446], ["Si", 0.329, 0.0627, 0.8517], ["O", 0.1576, 0.129, 0.7409], ["O", 0.1428, 0.392, 0.7246], ["O", 0.1706, 0.1336, 0.9266], ["Si", 0.5944, 0.9626, 0.9466], ["O", 0.1684, 0.8377, 0.5829], ["Nb", 0.3077, 0.3418, 0.6081], ["O", 0.7001, 0.1063, 0.9281], ["Si", 0.5407, 0.7141, 0.6938], ["O", 0.4258, 0.2311, 0.8606], ["O", 0.5456, 0.6992, 0.7803], ["O", 0.4931, 0.8087, 0.6255], ["Nb", 0.4623, 0.9113, 0.6496], ["O", 0.5069, 0.0076, 0.9675], ["O", 0.8596, 0.9652, 0.623], ["O", 0.1826, 0.6429, 0.9153], ["O", 0.9984, 0.9814, 0.9674], ["O", 0.7741, 0.9465, 0.784], ["O", 0.3131, 0.648, 0.9672], ["Nb", 0.6883, 0.9979, 0.6061], ["O", 0.6815, 0.8391, 0.584], ["O", 0.5396, 0.9972, 0.5841], ["Si", 0.7884, 0.7241, 0.6647], ["O", 0.8303, 0.6834, 0.5859], ["O", 0.9087, 0.6833, 0.6766], ["O", 0.6822, 0.3575, 0.9667], ["O", 0.0377, 0.8647, 0.6241], ["O", 0.3266, 0.1981, 0.5849], ["Nb", 0.4296, 0.7704, 0.7691], ["Nb", 0.7743, 0.6684, 0.8942], ["O", 0.1107, 0.5953, 0.7027], ["O", 0.981, 0.9626, 0.582], ["O", 0.046, 0.9526, 0.7924], ["O", 0.6637, 0.4802, 0.8776], ["O", 0.831, 0.4565, 0.9263], ["O", 0.3172, 0.6648, 0.5828], ["O", 0.1787, 0.3391, 0.9668], ["Nb", 0.749, 0.9165, 0.7467], ["O", 0.553, 0.7043, 0.8363], ["Nb", 0.7085, 0.7916, 0.8109], ["O", 0.6656, 0.3606, 0.5843], ["Nb", 0.0585, 0.1966, 0.7187], ["O", 0.6574, 0.8754, 0.9644], ["O", 0.9414, 0.8143, 0.9169], ["Nb", 0.992, 0.8527, 0.8339], ["O", 0.8427, 0.6448, 0.9678], ["O", 0.3885, 0.7112, 0.8762], ["O", 0.0361, 0.4979, 0.5845], ["O", 0.3641, 0.804, 0.8022], ["Nb", 0.0414, 0.029, 0.6529], ["Nb", 0.1069, 0.7695, 0.6908], ["O", 0.1511, 0.8428, 0.9668], ["O", 0.3643, 0.0391, 0.8208], ["Si", 0.184, 0.5696, 0.6036], ["O", 0.863, 0.1007, 0.7299], ["O", 0.1385, 0.9641, 0.6726], ["O", 0.1192, 0.7877, 0.8193], ["O", 0.8253, 0.1492, 0.5841], ["O", 0.2444, 0.9173, 0.9181], ["O", 0.4237, 0.478, 0.8697], ["O", 0.1144, 0.8436, 0.7249], ["O", 0.3055, 0.4639, 0.9238], ["O", 0.3703, 0.5907, 0.6989], ["O", 0.1758, 0.1858, 0.6325], ["Si", 0.7511, 0.5099, 0.9478], ["Si", 0.23, 0.5649, 0.7158], ["O", 0.628, 0.6443, 0.6789], ["O", 0.6467, 0.7304, 0.8851], ["O", 0.8441, 0.1853, 0.9703], ["O", 0.6435, 0.0722, 0.6383], ["O", 0.8562, 0.9256, 0.8341], ["Nb", 0.098, 0.9392, 0.9387], ["O", 0.4758, 0.461, 0.9664], ["O", 0.4843, 0.4944, 0.5838], ["O", 0.9128, 0.7329, 0.8642]]}, "definitions": "The barrier for holes is the channel's valence edge less the insulator's, and that for electrons is the insulator's conduction edge less the channel's. By our own rule, the glass's valence edge passes over one filled level for every 20 anions, which in oxides usually puts it 0.2 to 0.7 eV under the highest, and with nitrogen can put it further. Its conduction edge passes over up to as many empty levels that are spread over fewer than ten atoms.", "run_times": ["r²SCAN and HSE06 on the channel's crystal (8 atoms): 8 s on 16 vCPUs (Intel Xeon).", "melt, quench and vibrations of the glass with PET-MAD, 6 runs (99 atoms): 994 to 1,351 s each on 4 vCPUs (Intel Xeon).", "r²SCAN relaxation of the glass in the DFT code, 6 runs (99 atoms): 236 to 1,451 s each on 16 vCPUs (AMD EPYC, Intel Xeon).", "levels of the glass in the DFT code, once with HSE06 and twice with dielectric-dependent PBE0, 6 runs (99 atoms): 234 to 504 s each on 16 vCPUs (AMD EPYC, Intel Xeon).", "melt and quench of the insulator on the channel with PET-MAD, 10 runs (279 atoms): 1,383 to 2,145 s each on 16 vCPUs (AMD EPYC).", "r²SCAN relaxation of the stack in the DFT code, 10 runs (375 atoms): 219 to 672 s each on 16 vCPUs (AMD EPYC, Intel Xeon)."]}